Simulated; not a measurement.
{"formula": "LaIrPt", "space_group": "Imma", "property": "plasma frequency and Fermi velocity", "method": {"name": "r²SCAN", "program": "The DFT code and BoltzTraP2 26.3.1", "known_error": "In our tests on 28 metals, its plasma frequencies missed the measured ones by 13% in the median and were mostly too high, most of all in the magnets Fe and FeSn, at 1.7 and 2.6 times the measured."}, "notes": ["BoltzTraP2 interpolated the bands from 677 irreducible k-points. The sums over the Fermi surface are at 300 K, without spin–orbit coupling. The plasma frequency is Drude's, unscreened. All electrons are taken to have one mean free path λ, which isn't calculated. Correlations that make electrons heavier are left out."], "structure": {"cell": {"a": 5.449, "b": 5.5, "c": 7.77}, "sites": [["La", "4e", 0, 0.25, 0.627], ["Ir", "4a", 0, 0, 0], ["Pt", "4c", 0.25, 0.25, 0.25]], "relaxed_in": "r²SCAN", "starting_structure": "a calculated one from the Alexandria database"}, "values": {"plasma_frequency_eV": 3.74, "rms_fermi_velocity_1e5_m_per_s": 4.07, "resistivity_times_mean_free_path_1e-16_ohm_m2": 15.0, "lowest_plasma_frequency_eV": 3.57, "highest_plasma_frequency_eV": 3.99, "resistivity_times_mean_free_path_along_best_axis_1e-16_ohm_m2": 13.8, "resistivity_times_mean_free_path_along_worst_axis_1e-16_ohm_m2": 16.0}, "ground_state": {"method": "r²SCAN", "program": "dft", "energy_above_hull_meV_per_atom": 17, "magnetic_order": "none"}, "notes_on_the_results": {"notes": ["The plasma frequency is 3.99 eV along a, 3.63 along b and 3.57 along c, with a root mean square of 3.74. On their own k-mesh, these sums have 0.63 states per eV and atom at the Fermi level.", "The resistivity times λ is 13.8 × 10⁻¹⁶ Ω m² along a, 15.3 along b and 16.0 along c, with a harmonic mean of 15.0."]}, "run_times": {"this_property": ["r²SCAN single point with band energies (6 atoms, 7×7×7 k-mesh, bands at 102 k-points): 17 s on 4 vCPUs (AMD EPYC).", "r²SCAN single point with band energies, 4 runs (6 atoms, 7×7×7 k-mesh): from 10 s (bands at 280 k-points) to 15 s (bands at 320 k-points) on 16 vCPUs (AMD EPYC), summing to 50 s.", "BoltzTraP2, band interpolation and Boltzmann transport, 3 runs (6 atoms, 5 bands): from 4 s (102 irreducible k-points) to 5 s (677 irreducible k-points) on 4 vCPUs (AMD EPYC), summing to 14 s.", "Together these used 15 vCPU-minutes."]}}